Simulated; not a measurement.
{"formula": "Rb2NaCoF6", "space_group": "Immm", "property": "band gap and magnetic moments under pressure", "method": {"name": "r²SCAN+U (U = 2.3 eV on Co), from cells of slightly less and more volume with the shape and atoms relaxed, at 0 K", "program": "dft", "known_error": "In our tests of r²SCAN on nine mostly stiff crystals without moments, the gap's dE/d ln V was on average 1.0 eV from the measured one and its dE/dP 7 meV per GPa, though a soft crystal's error per GPa can be many times that, and those tests say nothing of a magnet's slopes."}, "notes": ["The remaining notes are on the crystal's structure and ground state.", "In our tests on five chlorides and bromides, the gap in r²SCAN with a U was up to 1.5 eV too narrow. We have tested no fluoride, whose gap may be several eV too narrow.", "r²SCAN+U can choose the wrong magnetic order, or give one to a crystal that really has none.", "With a U, an order of the d orbitals can distort a crystal far more than it really does."], "caution": "Some of these results are doubtful; see the notes after them.", "structure": {"cell": {"a": 5.897, "b": 5.955, "c": 8.448}, "sites": [["Rb", "4i", 0, 0, 0.2508], ["Na", "2b", 0, 0.5, 0.5], ["Co", "2d", 0.5, 0, 0.5], ["F", "4j", 0.5, 0, 0.269], ["F", "8n", 0.2262, 0.2697, 0]], "relaxed_in": "r²SCAN+U (U = 2.3 eV on Co)", "starting_structure": "a calculated one from the Materials Project"}, "values": {"gap_slope_with_pressure_meV_per_GPa": -0.6, "gap_slope_with_log_volume_eV": 0.03, "least_direct_gap_slope_with_log_volume_eV": 0.01, "log_moment_slope_with_log_volume": 0.01, "hydrostatic_bulk_modulus_GPa": 48.5}, "ground_state": {"method": "r²SCAN+U", "program": "dft", "energy_above_hull_meV_per_atom": 0, "band_gap_eV": 2.48, "magnetic_order": "antiferromagnetic"}, "notes_on_the_results": {"notes": ["With 2% less and more volume (steps of 0.02 in ln V), and the shape and atoms relaxed, in the same magnetic order, the pressure changes by +1.02 and −0.92 GPa, which is a bulk modulus of 48.5 GPa. Each 1% of volume changes a by 0.33%, b by 0.34% and c by 0.33%.", "The r²SCAN+U gap changes by −1 meV when squeezed and by +1 meV when stretched, so dE/d ln V is 0.03 eV and dE/dP is −0.6 meV per GPa.", "The least direct gap changes by 0 meV when squeezed and by 0 meV when stretched, so its dE/d ln V is 0.01 eV and its dE/dP is −0.2 meV per GPa.", "The integral of the spin density's size, which is 0.41 μB per atom, changes by −0.01% when squeezed and by +0.01% when stretched, so d ln m/d ln V is 0.01.", "A slope of under 1 eV in the volume is within the method's error, so even its sign is unsure.", "The remaining notes are on the crystal's structure and ground state.", "The crystal's structure is within 0.1 Å of space group Fm-3m.", "The crystal's relaxation began in space group Fm-3m with 10 atoms in the primitive cell, and didn't keep that symmetry."]}, "run_times": {"this_property": ["r²SCAN+U relaxation in a fixed cell, 6 runs (20 atoms, 150 k-points, spin-polarised): from 17 s (1 step) to 38 s (4 steps) on 16 vCPUs (AMD EPYC), summing to 2.5 min.", "r²SCAN+U single point with band energies, 3 runs (20 atoms, 150 k-points, bands at 48 k-points, spin-polarised): 20 to 21 s each on 16 vCPUs (AMD EPYC), summing to 62 s.", "Together these used 57 vCPU-minutes."]}}